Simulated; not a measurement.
{"formula": "Dy3FeGaSe7", "space_group": "P6_3", "property": "Bader charges", "method": {"name": "r²SCAN, with Bader's analysis of the density", "program": "our DFT code", "known_error": "In our tests on ten compounds of lanthanides with 4f in the core, our DFT code's charge on the lanthanide was 0.03 to 0.08 e higher than VASP's, and no other element's differed by more."}, "notes": ["Sites are numbered by element in the order of the structure's list, and are given only where an element's atoms differ by 0.05 e or more.", "A Bader charge is not an oxidation state: in a salt it's usually smaller, and in an alloy it also counts how the atoms share the space.", "Our own script averages the atoms' charges, and gives any maximum of the density on a bond between two like atoms of a non-metal or metalloid to those atoms.", "The remaining notes are on the crystal's structure and ground state.", "Dy is calculated as trivalent, with its 4f electrons held in the core, so their moment and levels are left out. Its PAW file is pslibrary's, regenerated with an added f projector that was set by agreement with VASP.", "r²SCAN can choose the wrong magnetic order, or give one to a crystal that really has none."], "caution": "The crystal's structure or ground state is in some doubt; see the notes after the results.", "structure": {"cell": {"a": 10.021, "c": 6.445}, "sites": [["Dy", "6c", 0.1575, 0.3766, 0], ["Fe", "2a", 0, 0, 0.3306], ["Ga", "2b", "1/3", "2/3", 0.422], ["Se", "2b", "1/3", "2/3", 0.7917], ["Se", "6c", 0.0853, 0.5653, 0.2644], ["Se", "6c", 0.1065, 0.2415, 0.5894]], "relaxed_in": "r²SCAN", "starting_structure": "a measured one from the Crystallography Open Database"}, "values": {"mean_charges_e": {"Dy": 1.91, "Fe": 0.95, "Ga": 1.09, "Se": -1.11}, "charges_of_unlike_sites_e": {"Se1": -1.08, "Se2": -1.06, "Se3": -1.18}, "mean_basin_volumes_Å3": {"Dy": 16.6, "Fe": 11.7, "Ga": 13.2, "Se": 29.4}}, "ground_state": {"method": "r²SCAN", "program": "our DFT code", "energy_above_hull_meV_per_atom": 37, "magnetic_order_without_4f_moments": "antiferromagnetic"}, "notes_on_the_results": {"notes": ["The remaining notes are on the crystal's structure and ground state.", "A distortion to a lower symmetry strains the crystal by up to 0.5% and shifts atoms by up to 0.04 Å, which is averaged out in the structure that is given.", "Without a U, the gap in r²SCAN of a compound with moments on an open d shell can be several times too narrow."]}, "run_times": {"this_property": ["Our DFT code, r²SCAN single point with Bader charges (48 atoms, 40 k-points, spin-polarised): 17 min on 16 vCPUs (AMD EPYC)."]}}